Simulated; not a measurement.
{"formula": "LaIr2B2C", "space_group": "I4/mmm", "property": "surface energy and work function", "of": {"face": "(1 1 0)", "termination": "half a plane of Ir, with LaB2C at 1.37 Å beneath it as cut"}, "method": {"name": "r²SCAN on a slab", "program": "dft", "known_error": "In our r²SCAN tests, work functions were 0.2 eV too low on average and up to 0.7 (37 faces of 16 crystals), and five elements' mean surface energies within 21% of measurement; compounds' are untested."}, "notes": ["The surface stress is rough: in our test on one face of a metal, it went from 0.8 to 1.9 N/m with the mesh and the thickness.", "The cut leaves half of one plane on each side, and a face that ends in a whole plane can have very different values.", "The slab is bare and stoichiometric. A learned potential (PET-OMat) chose its cut and starting positions, from which r²SCAN relaxed it. A reconstruction may have been missed, and no other thickness was tried.", "The values leave out spin–orbit coupling."], "values": {"surface_energy_J_per_m2": 1.65, "work_function_eV": 3.76, "tensile_surface_stress_averaged_over_directions_N_per_m": 1.1, "outer_atoms_move_out_from_slab_middle_A": {"Ir": -0.18}}, "structure": {"cell": {"a": 3.875, "c": 10.494}, "sites": [["La", "2a", 0, 0, 0], ["Ir", "4d", 0, 0.5, 0.25], ["B", "4e", 0, 0, 0.3555], ["C", "2b", 0, 0, 0.5]], "relaxed_in": "r²SCAN", "starting_structure": "a calculated one from the Materials Project", "slab": {"atoms": 60, "thickness_A": 13.7, "surface_cell": {"a": 5.48, "b": 10.49, "gamma": 90.0}}}, "ground_state": {"method": "r²SCAN", "program": "dft", "energy_above_hull_meV_per_atom": 68, "magnetic_order": "none"}, "notes_on_the_results": {"notes": ["The cut breaks 13.9 Ir–B (2.23 Å), 13.9 La–Ir (3.26 Å), 7.0 Ir–Ir (2.74 Å), 7.0 La–C (2.74 Å) and 7.0 La–La (3.87 Å) bonds per nm², besides 13.9 La–B (3.13 Å) contacts, for the two new faces together.", "Another cut of this face gives 1.71 J/m², as the mean of its two sides."]}, "run_times": {"this_property": ["The learned potential PET-OMat, first guess at the structure, which DFT may not use (6 atoms): 9 s on 4 vCPUs (AMD EPYC).", "The learned potential PET-OMat, screening and relaxations of candidate slabs, 3 runs (at most 112 atoms): from 36 s (1 face) to 3.3 min (12 faces) on 16 vCPUs, summing to 5.0 min.", "r²SCAN relaxation in a fixed cell, 4 runs (cell with vacuum, 5 steps): from 16 s (18 atoms, 100 k-points) to 83 s (60 atoms, 28 k-points) on 16 vCPUs (AMD EPYC), summing to 2.7 min.", "r²SCAN single point, 5 runs: from 16 s (18 atoms, 196 k-points, cell with vacuum) to 83 s (60 atoms, 60 k-points, cell with vacuum) on 16 vCPUs (AMD EPYC), summing to 3.2 min.", "r²SCAN single point, 3 runs (6 atoms): from 34 s (2,400 k-points) to 61 s (2,700 k-points) on 4 vCPUs (AMD EPYC), summing to 2.2 min.", "Together these used 3.1 vCPU-hours.", "These runs were for 4 cuts of its faces together."]}}